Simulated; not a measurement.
{"formula": "La5RuAg4", "space_group": "P4/mmm", "property": "electric field gradients and quadrupole couplings", "method": {"name": "r²SCAN", "program": "dft", "known_error": "In our tests on 74 crystals, none a known magnet or with a U, 83 quadrupole couplings lay typically 10% from the measured ones, but small ones can be far off, and in four salts with nearly degenerate d orbitals Fe's Mössbauer splittings were mostly 1.6 to 3 times too large."}, "notes": ["The gradients are for atoms at rest. Vzz is the tensor's principal value of largest size. A coupling is the size of eQVzz/h, for the isotope's tabulated quadrupole moment Q (Stone, IAEA, INDC(NDS)-0833, 2021). A site's number counts its element's sites in the structure's order.", "The gradients are those of the magnetic state, whose order, uneven filling of the orbitals or slight distortion can give a site a gradient or an asymmetry that the structure's symmetry forbids. Where it makes a site's atoms differ, the largest is given. An NQR line leaves out the hyperfine field of that order, which would split it."], "caution": "Some of these results are doubtful; see the notes after them.", "values": {"sites": {"La1": {"Vzz_1e21_V_per_m2": -4.87, "asymmetry": 0.0, "Vzz_axis": "along c", "isotope": "139La", "quadrupole_coupling_size_MHz": 24.2, "highest_NQR_line_MHz": 5.19}, "La2": {"Vzz_1e21_V_per_m2": -5.9, "asymmetry": 0.0, "Vzz_axis": "along c", "isotope": "139La", "quadrupole_coupling_size_MHz": 29.4, "highest_NQR_line_MHz": 6.3}, "La3": {"Vzz_1e21_V_per_m2": 1.36, "asymmetry": 0.0, "Vzz_axis": "along c (towards a neighbouring La)", "isotope": "139La", "quadrupole_coupling_size_MHz": 6.78, "highest_NQR_line_MHz": 1.45}, "Ru": {"Vzz_1e21_V_per_m2": 0.78, "asymmetry": 0.0, "isotope": "101Ru", "quadrupole_coupling_size_MHz": 8.69, "highest_NQR_line_MHz": 2.61}, "Ag1": {"Vzz_1e21_V_per_m2": -0.46, "asymmetry": 0.0}, "Ag2": {"Vzz_1e21_V_per_m2": 0.22, "asymmetry": 0.0}}}, "structure": {"cell": {"a": 3.687, "c": 19.564}, "sites": [["La", "1a", 0, 0, 0], ["La", "2g", 0, 0, 0.2046], ["La", "2g", 0, 0, 0.4141], ["Ru", "1d", 0.5, 0.5, 0.5], ["Ag", "2h", 0.5, 0.5, 0.1025], ["Ag", "2h", 0.5, 0.5, 0.3055]], "relaxed_in": "r²SCAN", "starting_structure": "a calculated one from the Alexandria database"}, "ground_state": {"method": "r²SCAN", "program": "dft", "energy_above_hull_meV_per_atom": 59, "magnetic_order": "ferromagnetic", "kind_of_order_is_decided_in_this_method": false}, "notes_on_the_results": {"notes": ["At Ru, Ag1 and Ag2, a coarser mesh of k-points may change the gradient by up to a quarter, or by 0.04 × 10²¹ V/m² where it is small.", "The remaining notes are on the crystal's structure and ground state.", "The magnetic order is undecided, since the lowest states are too close to rank with confidence. DFT often gives a metal weak moments that the real one lacks, so this one's may not be real.", "The ground state leaves out spin–orbit coupling, which is strong on Ru, and can change or remove the moments, and with them the order and any gap."]}, "run_times": {"this_property": ["r²SCAN single point with electric field gradients, 2 runs (10 atoms, spin-polarised): 2.1 min (1,452 k-points) and 6.2 min (864 k-points) on 16 vCPUs (AMD EPYC)."]}}